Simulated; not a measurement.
{"formula": "YFe2Ga2B", "space_group": "P4/mmm", "property": "altermagnetism and spin splitting", "method": {"name": "r²SCAN", "program": "dft", "known_error": "Its classing of a given order agreed with a second analysis for all 137 antiferromagnets in our tests, so it is as sure as the calculated order and structure."}, "notes": ["In the calculated order, spins are opposed in half of the Fe–Fe pairs at 2.83 Å and in all at 4.01 Å. The real crystal's pattern can be another.", "The remaining notes are on the crystal's structure and ground state.", "r²SCAN puts the magnetic metals Cr, Fe and Co too low in energy beside many of their compounds, so one that has been made can seem unstable, most of all where that element is among its competing phases.", "r²SCAN can give a metal moments that are too large, or that the real one lacks, and can choose the wrong order."], "caution": "The crystal's structure or ground state is in some doubt; see the notes after the results.", "values": {"is_altermagnet": false, "largest_spin_moment_within_a_sphere_μB": 2.03, "best_other_order_less_best_altermagnet_meV_per_magnetic_atom": -102}, "structure": {"cell": {"a": 4.005, "c": 5.45}, "sites": [["Y", "1a", 0, 0, 0], ["Fe", "2e", 0, 0.5, 0.5], ["Ga", "2h", 0.5, 0.5, 0.2292], ["B", "1b", 0, 0, 0.5]], "relaxed_in": "r²SCAN", "starting_structure": "a calculated one from the Alexandria database"}, "ground_state": {"method": "r²SCAN", "program": "dft", "energy_above_hull_meV_per_atom": 123, "magnetic_order": "antiferromagnetic"}, "notes_on_the_results": {"notes": ["It isn't an altermagnet, since a translation takes one spin's atoms to the other's, which makes the two spins' bands the same at every k-point. Of the orders that were searched, the best altermagnet lies 102 meV per Fe higher. That compares the best order of each sort on the structure and k-points of the search's rougher runs, and so leaves out what each gains by relaxing.", "The remaining notes are on the crystal's structure and ground state.", "In its magnetic order, a distortion strains the crystal by up to 1.2%, which is averaged out in the structure that is given."]}}